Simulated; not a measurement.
{"material": "amorphous SiO₂/largely crystalline HfO₂ with an oxide layer of W, at 3.6×10¹⁴ cations/cm²", "family": "thinner and thicker dipole layers between amorphous silica and largely crystalline hafnia", "design": {"dopant": "W", "codopant": null, "share": 50, "cations": 4}, "added_cations_1e14_per_cm2": {"W": 3.63}, "method": "Learned potentials made this structure. NEP89 quenched the two films, and PET-MAD relaxed them, and then, with every mass set to 25 u, melted the middle of the stack at 5000 K, held it at 3200 K for 4.5 ps, cooled it to 1400 K in 9 ps and then to 100 K, and relaxed it. r²SCAN at 500 eV (PAW, Γ point, dipole correction) then relaxed it for up to 12 steps, towards 0.12 eV/Å. Atoms tagged 0 stayed where the potentials put them, and those tagged 2 moved as one body. The undoped stacks' and crystalline oxides' values were calculated beforehand in the DFT code, with the same PAW files. A threshold shift is the vacuum step of a blank, which is the same stack with a layer of HfO₂, less this stack's. The blank's layer has as many cations as this one. What HSE06 adds to the blank is taken from a blank with eight. No cell was tested for whether bonds still join the silica to the hafnia.", "check_against_measurements": "At this dose the method failed its check. With La, Al and Y, mean shifts from the blank were 0.165 V off, where predicting no shift gives 0.166, though the three came out in the measured order. From the stack with no layer, which wasn't the check's zero, they were 0.05 V off. The measured values were interpolated or scaled from other doses, and the other elements and quantities are unchecked at this one. No measured shift was compared for W.", "limits": "There is no silicon channel, gate metal or fixed charge, and the layer was put at the interface by hand. The potentials have no explicit long-range electrostatics. PET-MAD's energies favour large dipoles more than r²SCAN's do, so it probably exaggerates differences between layers. The slab's free faces can set its gap. The melt's height is fixed by an assumed volume for each oxide, which the added thickness mostly repeats.", "note": "This is one small glass. Its step scatters from glass to glass by 0.6 to 1.2 V, depending on the layer, so only the mean of many is a prediction. A state's shares are as the DFT code divides it among the atoms, and another division would give other shares.", "zero_of_the_shifts": "The blank only adds HfO₂ to HfO₂, which should shift nothing, yet its vacuum step lies 0.21 ± 0.05 V from that of the stack with no layer, for an unknown cause. So the zero of these shifts is unsure by about that much, and those from the blank were mostly more negative than the measured ones. This layer's mean shift is negative from the blank and positive from the stack with no layer, so the calculation doesn't show which way it moves a threshold.", "threshold_shift_of_all_cells_V": {"mean": -0.189, "standard_error": 0.075, "cells": 126, "mean_from_the_stack_with_no_layer": 0.023}, "r2SCAN": {"vacuum_step_hafnia_less_silica_eV": -0.788, "slab_gap_eV": 2.623, "highest_filled_state_shares": {"O": 0.95, "Si": 0.0, "Hf": 0.04, "W": 0.0}, "lowest_empty_state_shares": {"O": 0.39, "Si": 0.02, "Hf": 0.02, "W": 0.58}, "threshold_shift_V": -0.211, "largest_force_left_eV_per_angstrom": 0.063, "dopants": {"W": {"effective_coordination_number": 4.72, "oxygen_bond_angstrom": 1.857, "share_of_its_oxygens_on_Si": 0.1, "share_of_its_oxygens_on_Hf": 0.85}}, "Si_O_Si_bridges": 45, "oxygens_on_one_Si": 6, "O_O_bonds": 0}, "structure_from_the_learned_potentials": {"cell_angstrom": [10.5, 10.5, 29.0], "elements": "O O Si O O O O Si Si O O Si O O O Si O O Si Si Si O O Si O O O Si O O Si Si O O O O O Si Si O O O Si Si O O Si O O Si O O O O O O O O O Si O Si Si O O O O Si Si O O Si O Hf O Hf O Hf Hf O O Hf Hf O O O O Hf O O O O O O O Hf O Hf O Hf O Hf O O Hf O O Hf O O O Hf O Hf O O O O O Hf O O O Hf O O O O Hf Hf O Hf Hf Hf O O O Hf O O O O O Hf O O O O W O O W O O O O W W O O", "tags": "0111010001010011100100100000110011000100101011101110101000011010111101111122111211212222112221121111121221112222222211111211121212211212222112221111111111111111", "positions_angstrom": [[2.293, 9.936, 7.36], [7.865, 0.749, 10.154], [5.315, 0.131, 12.345], [3.023, 5.304, 10.973], [10.026, 10.475, 7.565], [9.896, 8.186, 11.525], [7.614, 9.796, 6.256], [3.198, 8.731, 6.766], [0.568, 2.601, 8.833], [4.276, 4.054, 12.894], [9.346, 1.275, 5.468], [3.563, 2.652, 12.352], [1.461, 1.271, 8.841], [9.196, 4.045, 5.6], [8.238, 4.86, 13.757], [6.044, 6.667, 9.935], [7.873, 7.39, 13.064], [6.15, 9.936, 8.412], [1.002, 10.329, 8.26], [8.968, 4.325, 12.375], [3.392, 6.002, 7.642], [3.493, 7.612, 7.919], [8.99, 5.64, 11.44], [0.441, 7.893, 5.966], [5.853, 1.203, 6.45], [0.282, 7.858, 7.607], [1.754, 5.787, 7.708], [6.083, 5.442, 6.908], [7.437, 7.418, 10.419], [4.496, 1.443, 12.851], [0.398, 6.431, 8.418], [9.341, 2.633, 6.389], [5.706, 5.406, 10.962], [3.542, 2.827, 10.705], [2.081, 8.043, 5.694], [0.166, 2.857, 7.291], [4.703, 9.292, 6.284], [2.975, 4.12, 9.864], [6.062, 10.117, 6.796], [10.09, 9.16, 5.384], [2.513, 9.953, 17.742], [6.029, 2.026, 8.911], [3.887, 8.035, 11.686], [9.2, 10.286, 6.16], [0.836, 9.428, 9.627], [1.467, 3.811, 9.405], [0.835, 3.068, 13.825], [9.614, 5.577, 7.822], [6.456, 5.734, 15.512], [4.356, 5.355, 11.921], [9.822, 2.441, 9.831], [6.267, 6.156, 8.35], [6.772, 0.044, 13.021], [4.55, 5.86, 6.441], [2.071, 2.432, 12.958], [10.116, 6.56, 5.454], [7.469, 5.895, 6.134], [5.995, 3.833, 6.911], [8.076, 2.392, 7.369], [6.373, 0.583, 9.563], [5.363, 0.256, 10.736], [9.087, 5.544, 6.245], [8.863, 1.766, 10.931], [3.85, 4.76, 8.612], [2.272, 8.192, 11.412], [4.192, 6.765, 12.691], [4.804, 7.708, 10.329], [0.822, 8.202, 10.664], [6.465, 2.39, 7.394], [8.172, 3.077, 11.707], [0.632, 6.736, 9.947], [8.583, 7.205, 11.557], [3.695, 3.033, 16.554], [6.178, 6.894, 17.281], [4.661, 0.476, 21.606], [8.153, 1.738, 23.185], [9.45, 6.696, 15.508], [1.012, 5.443, 19.441], [10.368, 1.733, 16.66], [6.399, 2.889, 23.614], [7.346, 7.992, 15.84], [6.006, 1.506, 16.511], [9.899, 4.323, 22.083], [6.383, 9.687, 20.005], [4.66, 5.725, 21.601], [9.906, 0.447, 23.559], [1.149, 0.481, 21.602], [4.655, 6.985, 23.182], [9.434, 0.107, 17.404], [9.992, 9.726, 19.921], [9.908, 8.138, 23.612], [8.156, 8.454, 21.799], [4.658, 8.452, 21.794], [6.848, 4.388, 19.897], [4.545, 5.632, 17.611], [4.654, 1.738, 23.185], [4.31, 0.627, 15.962], [2.721, 4.793, 16.316], [1.343, 4.955, 17.59], [8.513, 0.61, 13.842], [6.085, 6.967, 19.337], [1.15, 1.738, 23.184], [1.41, 2.058, 17.97], [1.15, 3.205, 21.792], [1.152, 6.988, 23.179], [8.205, 8.333, 18.33], [10.33, 7.133, 19.476], [8.136, 10.366, 19.215], [6.409, 0.447, 23.557], [4.652, 3.199, 21.79], [2.902, 5.696, 23.544], [9.906, 9.575, 22.086], [8.148, 5.731, 21.602], [2.901, 4.318, 22.08], [8.15, 3.204, 21.794], [1.144, 5.729, 21.599], [2.987, 9.459, 20.024], [2.858, 6.739, 15.859], [1.65, 1.025, 15.756], [9.276, 8.659, 16.521], [2.894, 4.61, 19.957], [2.903, 8.136, 23.61], [4.521, 8.427, 17.366], [4.661, 9.968, 18.951], [8.103, 1.954, 19.264], [6.403, 5.696, 23.558], [2.442, 7.079, 19.204], [6.403, 8.137, 23.616], [4.182, 6.094, 19.532], [6.408, 9.571, 22.088], [8.161, 0.48, 21.604], [1.19, 8.807, 19.262], [8.309, 6.543, 19.6], [6.401, 4.322, 22.085], [4.191, 1.293, 18.498], [9.9, 2.889, 23.612], [2.903, 0.446, 23.553], [8.154, 6.985, 23.186], [2.902, 2.887, 23.61], [9.603, 4.659, 19.783], [6.567, 0.139, 17.755], [1.155, 8.455, 21.788], [9.899, 5.697, 23.554], [2.906, 9.571, 22.085], [9.337, 9.665, 14.846], [10.484, 3.938, 12.746], [4.413, 9.298, 12.53], [6.523, 3.23, 17.47], [2.906, 1.422, 17.004], [1.528, 4.015, 14.948], [10.189, 2.115, 14.585], [2.707, 8.442, 16.47], [9.299, 3.289, 17.348], [2.692, 9.222, 14.99], [9.514, 0.934, 12.134], [7.494, 1.541, 15.281], [7.887, 3.598, 18.567], [7.892, 6.458, 14.677], [7.855, 5.663, 17.876], [0.835, 8.304, 17.116]]}, "structure_after_r2SCAN": {"cell_angstrom": [10.5, 10.5, 29.0], "elements": "O O Si O O O O Si Si O O Si O O O Si O O Si Si Si O O Si O O O Si O O Si Si O O O O O Si Si O O O Si Si O O Si O O Si O O O O O O O O O Si O Si Si O O O O Si Si O O Si O Hf O Hf O Hf Hf O O Hf Hf O O O O Hf O O O O O O O Hf O Hf O Hf O Hf O O Hf O O Hf O O O Hf O Hf O O O O O Hf O O O Hf O O O O Hf Hf O Hf Hf Hf O O O Hf O O O O O Hf O O O O W O O W O O O O W W O O", "tags": "0111010001010011100100100000110011000100101011101110101000011010111101111122111211212222112221121111121221112222222211111211121212211212222112221111111111111111", "positions_angstrom": [[2.293, 9.936, 7.36], [7.882, 0.724, 10.103], [5.382, 0.095, 12.33], [3.031, 5.268, 10.977], [10.026, 10.475, 7.565], [9.91, 8.153, 11.488], [7.614, 9.796, 6.256], [3.198, 8.731, 6.766], [0.568, 2.601, 8.833], [4.306, 4.024, 12.874], [9.346, 1.275, 5.468], [3.644, 2.609, 12.298], [1.461, 1.271, 8.841], [9.196, 4.045, 5.6], [8.368, 4.784, 13.699], [6.055, 6.656, 9.932], [7.91, 7.312, 12.992], [6.15, 9.936, 8.412], [1.002, 10.329, 8.26], [9.034, 4.267, 12.292], [3.392, 6.002, 7.642], [3.493, 7.612, 7.919], [9.028, 5.583, 11.351], [0.441, 7.893, 5.966], [5.853, 1.203, 6.45], [0.282, 7.858, 7.607], [1.754, 5.787, 7.708], [6.083, 5.442, 6.908], [7.465, 7.387, 10.376], [4.6, 1.432, 12.83], [0.398, 6.431, 8.418], [9.341, 2.633, 6.389], [5.718, 5.394, 10.954], [3.63, 2.81, 10.656], [2.081, 8.043, 5.694], [0.166, 2.857, 7.291], [4.703, 9.292, 6.284], [2.997, 4.095, 9.858], [6.062, 10.117, 6.796], [10.09, 9.16, 5.384], [2.619, 9.939, 17.596], [6.029, 2.026, 8.911], [3.909, 8.02, 11.694], [9.2, 10.286, 6.16], [0.858, 9.417, 9.618], [1.486, 3.788, 9.415], [0.912, 3.008, 13.681], [9.614, 5.577, 7.822], [6.545, 5.678, 15.397], [4.37, 5.333, 11.911], [9.79, 2.472, 9.777], [6.267, 6.156, 8.35], [6.856, -0.011, 12.958], [4.55, 5.86, 6.441], [2.141, 2.343, 12.836], [10.116, 6.56, 5.454], [7.469, 5.895, 6.134], [5.995, 3.833, 6.911], [8.076, 2.392, 7.369], [6.379, 0.582, 9.55], [5.383, 0.233, 10.723], [9.087, 5.544, 6.245], [8.879, 1.74, 10.875], [3.85, 4.76, 8.612], [2.293, 8.187, 11.42], [4.193, 6.737, 12.687], [4.819, 7.692, 10.333], [0.851, 8.196, 10.658], [6.465, 2.39, 7.394], [8.183, 3.02, 11.684], [0.675, 6.729, 9.938], [8.619, 7.146, 11.495], [3.762, 3.068, 16.483], [6.296, 6.847, 17.154], [4.83, 0.328, 21.419], [8.322, 1.59, 22.998], [9.596, 6.652, 15.381], [1.16, 5.336, 19.256], [10.491, 1.673, 16.531], [6.568, 2.741, 23.427], [7.48, 7.931, 15.726], [6.159, 1.463, 16.389], [10.068, 4.176, 21.896], [6.554, 9.582, 19.836], [4.829, 5.578, 21.414], [10.075, 0.3, 23.372], [1.318, 0.333, 21.415], [4.824, 6.838, 22.995], [9.579, 0.033, 17.261], [10.149, 9.611, 19.754], [10.077, 7.991, 23.425], [8.325, 8.306, 21.612], [4.826, 8.305, 21.607], [7.007, 4.281, 19.732], [4.658, 5.61, 17.442], [4.822, 1.59, 22.998], [4.421, 0.643, 15.872], [2.82, 4.806, 16.09], [1.473, 4.902, 17.388], [8.639, 0.544, 13.735], [6.231, 6.869, 19.195], [1.319, 1.591, 22.997], [1.498, 1.983, 17.894], [1.318, 3.057, 21.605], [1.321, 6.841, 22.992], [8.357, 8.263, 18.185], [10.476, 7.023, 19.32], [8.305, 10.289, 19.073], [6.578, 0.3, 23.37], [4.821, 3.052, 21.603], [3.071, 5.548, 23.357], [10.074, 9.428, 21.899], [8.317, 5.584, 21.415], [3.07, 4.171, 21.893], [8.319, 3.056, 21.607], [1.313, 5.581, 21.412], [3.165, 9.327, 19.846], [2.998, 6.767, 15.701], [1.799, 1.086, 15.624], [9.428, 8.586, 16.39], [3.045, 4.504, 19.768], [3.072, 7.988, 23.423], [4.667, 8.414, 17.236], [4.823, 9.947, 18.843], [8.326, 1.886, 19.082], [6.572, 5.548, 23.371], [2.571, 6.974, 19.048], [6.572, 7.99, 23.429], [4.314, 6.0, 19.37], [6.577, 9.423, 21.901], [8.33, 0.333, 21.416], [1.349, 8.707, 19.106], [8.46, 6.471, 19.445], [6.57, 4.175, 21.898], [4.303, 1.272, 18.406], [10.069, 2.742, 23.425], [3.072, 0.299, 23.366], [8.323, 6.838, 22.999], [3.071, 2.74, 23.423], [9.752, 4.532, 19.585], [6.697, 0.107, 17.639], [1.324, 8.308, 21.601], [10.068, 5.549, 23.367], [3.075, 9.424, 21.898], [9.466, 9.59, 14.709], [10.558, 3.849, 12.576], [4.47, 9.272, 12.529], [6.691, 3.17, 17.328], [3.023, 1.443, 16.928], [1.616, 4.001, 14.751], [10.291, 2.049, 14.45], [2.859, 8.465, 16.322], [9.453, 3.263, 17.134], [2.809, 9.242, 14.838], [9.602, 0.886, 12.012], [7.658, 1.477, 15.182], [8.081, 3.535, 18.406], [8.006, 6.387, 14.601], [8.005, 5.6, 17.725], [0.988, 8.258, 16.977]]}, "run_times": ["melt and quench of 2 cells with the learned potential PET-MAD, 64 runs (160 atoms): 2,167 to 4,503 s each on 4 vCPUs (AMD EPYC, Intel Xeon).", "r²SCAN relaxation, 128 runs (160 atoms): 120 to 863 s each on 16 vCPUs (AMD EPYC, Intel Xeon).", "HSE06 single point, 4 runs (160 atoms): 440 to 1,287 s each on 16 vCPUs (AMD EPYC, Intel Xeon)."]}